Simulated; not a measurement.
{"formula": "AgZn2GaO4", "space_group": "I-42m", "property": "point defect", "of": {"defect": "Zn on Ga's site"}, "method": {"name": "DD-RSH-CAM supercell at one k-point, with the atoms held where r²SCAN left them after a search in PBEsol, and corrected for its size", "program": "VASP 6.6.1, with our DFT code for the band gap and the permittivities, and pydefect 0.10.1 for the correction"}, "notes": ["Charges from +1 to −1 were calculated, in a supercell of 64 atoms whose images lie 9.7 Å apart. There, at one mean-value k-point, away from Γ, VASP relaxed eleven defect structures with PBEsol, and then, with r²SCAN, the best at each charge that the defect held. A relaxation stops, often at its first step in the second functional, once it is predicted to gain under 4 meV more in the first or 8 meV in the second, and that gain is counted. One that runs out of steps may have up to 50 meV left. The size correction (after Kumagai and Oba) uses a static permittivity of 9.4 to 10.9 by axis.", "VASP then ran DD-RSH-CAM on four of the defect's structures and on the perfect cell, with the atoms held. Those are the states that were stable in r²SCAN or might become so, and the hybrid hasn't tested any other charge. The valence-band top is the perfect cell's highest level, moved by r²SCAN's step from its k-point to the true top, and the gap of 2.7 eV is DD-RSH-CAM's by our DFT code. DD-RSH-CAM's share of exact exchange falls from 100% at short range to 20% at long range, which is the inverse of the crystal's electronic permittivity, and is half way between at 0.3 Å.", "Each charge's spin was chosen at a k-point that splits degenerate levels, and in PBEsol unless another came close there, so a higher one may be the true one. Only the nearest neighbours are listed, so longer bonds may be left out.", "In our tests on nine oxides of Zn, Cd or main-group metals, DD-RSH-CAM's gap was always wider than the measured one, by 0.7 eV on average. So this gap may be too wide, and levels may lie nearer one edge or both than is given.", "The remaining notes are on the crystal's structure and ground state.", "r²SCAN puts Cu's and Ag's filled d levels too high, so such a compound's gap is typically 0.8 to 1.5 eV too narrow, and can close."], "caution": "Some of these results are doubtful; see the notes after them.", "values": {"host_band_gap_eV": 2.71, "stable_charges": [0, -1], "further_charges_may_be_stable": true, "transition_levels": [{"charges": "0/-1", "above_valence_band_eV": 1.22, "below_conduction_band_eV": 1.5}]}, "structure": {"cell": {"a": 4.84, "c": 8.588}, "sites": [["Ag", "2a", 0, 0, 0], ["Zn", "4d", 0, 0.5, 0.25], ["Ga", "2b", 0, 0, 0.5], ["O", "8i", 0.2091, 0.2091, 0.3637]], "relaxed_in": "r²SCAN", "starting_structure": "a calculated one from the Alexandria database"}, "ground_state": {"method": "r²SCAN", "program": "our DFT code", "energy_above_hull_meV_per_atom": 79, "magnetic_order": "none"}, "notes_on_the_results": {"notes": ["A charge of +1 isn't counted, since its last carriers may belong to the host, and stay near the defect only in so small a cell. But it may be a real state of the defect.", "As the Fermi level rises through the gap, the defect's charge seems to go from +1 to 0, then −1. (+1/0) isn't settled, and came out 0.72 eV above the valence-band top and 2.00 eV below the conduction-band bottom. (0/−1) lies 1.22 eV above the valence-band top and 1.50 eV below the conduction-band bottom.", "Counting from the valence-band top, the study from r²SCAN's energies, in HSE06's gap of 1.6 eV, has (0/−1) at 1.06 eV. That puts (0/−1) 0.59 eV below HSE06's conduction-band bottom.", "At a charge of −1, it has 4 O at 1.95 Å, where Ga had 4 O at 1.85 Å. At a charge of 0, with one unpaired electron and 73% of the atoms' spin on one O and one Ag, it has 4 O at 1.92 to 1.97 Å, where Ga had 4 O at 1.85 Å. At a charge of +1, with two unpaired electrons and 54% of the atoms' spin on two Ag and one O, it has 4 O at 1.94 Å, where Ga had 4 O at 1.85 Å.", "At a charge of +1, DD-RSH-CAM leaves a force of 1.1 eV/Å, net of any in the perfect cell, on an atom, so that state might gain up to some tenths of an eV by relaxing."], "on_the_method": {"known_error": "This sort of defect wasn't checked systematically, but donors' levels deeper than 0.1 eV were 0.4 eV from measured ones on average, and anion vacancies' 0.2 eV."}}, "run_times": {"this_property": ["Our DFT code, r²SCAN DFPT permittivity and Born charges with their ground state (8 atoms, 432 k-points, 12×12×12 k-mesh for the density and further k-points of its own for the field's response): 97 s on 16 vCPUs (AMD EPYC).", "Our DFT code, RPA@r²SCAN dielectric matrix at one q-point with its ground state (8 atoms, 9 k-points, 903 empty bands, 150 eV screening cutoff): 13 s on 16 vCPUs (AMD EPYC).", "Our DFT code, DD-RSH-CAM single point (8 atoms, 6×6×6 k-mesh): 39 s on 16 vCPUs (AMD EPYC).", "Our DFT code, r²SCAN single point (8 atoms, 5×5×5 k-mesh): 4 s on 4 vCPUs (AMD EPYC 9R45).", "Our DFT code, HSE06 single point (8 atoms, 6×6×6 k-mesh): 22 s on 16 vCPUs (AMD EPYC).", "Our DFT code, r²SCAN single point with band energies (8 atoms, 6×6×6 k-mesh, bands at 4 k-points): 7 s on 4 vCPUs (AMD EPYC).", "Our DFT code, r²SCAN DFPT Γ-point phonons, permittivity and Born charges with their ground state (8 atoms, 432 k-points, 12×12×12 k-mesh for the density and further k-points of its own for the field's response): 2.1 min on 16 vCPUs (AMD EPYC).", "pydefect, finite-size charge corrections, 16 runs: 2 to 3 s each on 4 vCPUs, summing to 36 s.", "Its runs, timed or not, include those on the perfect crystal, and the semilocal search for the defect's structures."]}}